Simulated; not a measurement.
{"formula": "In3Ta3O6(BO3)2", "space_group": "P-62m", "property": "electronic permittivity and Born charges", "method": {"name": "HSE06 perturbation theory, with the ions held, on the structure from r²SCAN", "program": "dft", "known_error": "In our tests of HSE06 on 19 crystals without moments, the electronic permittivity was typically 2% from the measured one, and at worst 35% too low."}, "notes": ["The indices and the reflectance, at normal incidence, hold well below the gap and above the vibrations, and the polarisability is by Clausius and Mossotti's relation. A single permittivity is a mean over directions, and the single index and the reflectance follow from the mean electronic permittivity. The principal indices are listed lowest first, and the birefringence is their spread.", "Tensors have x along a and y in the plane of a and b, and a Born tensor is that of the atom at its site's listed position, with a row for each direction of the field. An element's sites are numbered in the structure's order.", "The values leave out spin–orbit coupling.", "The remaining notes are on the crystal's structure and ground state.", "The gap in r²SCAN is typically 20 to 30% too narrow, by our tests."], "caution": "Some of these results are doubtful; see the notes after them.", "structure": {"cell": {"a": 8.85, "c": 3.94}, "sites": [["In", "3f", 0.393, 0, 0], ["Ta", "3g", 0.7522, 0, 0.5], ["B", "2d", "1/3", "2/3", 0.5], ["O", "3f", 0.7414, 0, 0], ["O", "3g", 0.1772, 0, 0.5], ["O", "6k", 0.1917, 0.6909, 0.5]], "relaxed_in": "r²SCAN", "starting_structure": "a calculated one from the Open Quantum Materials Database"}, "values": {"electronic_permittivity": 4.99, "refractive_index": 2.23, "principal_refractive_indices": [2.219, 2.219, 2.266], "birefringence": 0.047, "reflectance_below_the_gap": 0.146, "electronic_polarisability_Å3_per_formula_unit": 36.4, "electronic_permittivity_tensor": [[4.92, 0, 0], [0, 4.92, 0], [0, 0, 5.13]], "born_charges_e": [{"site": "In", "mean": 2.22, "tensor": [[2.65, 0, 0], [0, 1.6, 0], [0, 0, 2.4]]}, {"site": "Ta", "mean": 7.76, "tensor": [[7.42, 0, 0], [0, 7.21, 0], [0, 0, 8.65]]}, {"site": "B", "mean": 3.07, "tensor": [[4.27, 0.2, 0], [-0.2, 4.27, 0], [0, 0, 0.68]]}, {"site": "O1", "mean": -3.33, "tensor": [[-1.57, 0, 0], [0, -1.8, 0], [0, 0, -6.62]]}, {"site": "O2", "mean": -3.09, "tensor": [[-2.06, 0, 0], [0, -5.37, 0], [0, 0, -1.84]]}, {"site": "O3", "mean": -2.8, "tensor": [[-4.66, 0.52, 0], [0.76, -2.23, 0], [0, 0, -1.52]]}]}, "ground_state": {"method": "r²SCAN", "program": "dft", "energy_above_hull_meV_per_atom": 117, "magnetic_order": "none"}, "notes_on_the_results": {"notes": ["The structure's stability wasn't tested in HSE06. In r²SCAN a vibration at Γ is imaginary, at 70i cm⁻¹."]}, "run_times": {"this_property": ["HSE06 single point (20 atoms, 20 k-points): 18 s on 16 vCPUs (Intel Xeon).", "HSE06 DFPT permittivity and Born charges with their ground state (20 atoms, 20 k-points, further k-points of its own for the field's response): 2.1 min on 16 vCPUs (Intel Xeon).", "Together these used 39 vCPU-minutes."]}}